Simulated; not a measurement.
{"material": "amorphous Ti₃₀Nb₂₇Zr₂₄Si₁₉ oxide", "nominal_atomic_percent": {"Nb": 8.61, "O": 68.1, "Si": 6.06, "Ti": 9.57, "Zr": 7.66}, "how_its_cells_were_made": "The learned potential PET-MAD-S 1.6 cooled 6 melts of about 100 atoms (starting temperature 3400 to 4100 K) at 76 to 90 K/ps, with its pressure corrected to DFT's, to 45% of their starting temperature, and then to 300 K in a few ps. VASP, in r²SCAN+rVV10 without spin, then relaxed each glass's atoms and volume at 0 K. Springs kept the hot anions from pairing. So fast a quench leaves more disorder than a real glass has, and the composition may really crystallise or unmix.", "cells": 6, "density": {"method": "The volume that VASP's r²SCAN+rVV10 gave after the learned potential's quench.", "known_error": "It was 4% from the measured density (root mean square) in 45 oxide glasses and dense films.", "g_per_cm3": 4.19}, "thermal_conductivity": {"method": "Calculated by the harmonic theory of Allen and Feldman, in r²SCAN+rVV10 without spin, by our plane-wave PAW DFT code. That relaxed each cell's atoms again at its volume, to 0.003 eV/Å, and found its force constants by perturbation theory, at 500 eV and Γ. They were interpolated to 4×4×4 wavevectors, with the long-ranged forces of the Born charges. A mode's diffusivity sums its couplings to the others by the heat flux, and we gave that sum's delta function a Gaussian's standard deviation of 1.1 to 1.3 meV, which is four spacings of the lower half of the modes. The modes have Bose–Einstein statistics, and the structure is frozen at every temperature. Anharmonicity, the long free paths of sound waves, any electrons' heat and a film's interfaces are left out.", "known_error": "It usually reads low, and it failed its check on films. For about 55 bulk oxide glasses at room temperature, it gave a median 0.8 of the measured value, and 0.65 to 1.1 for eight in ten. About a quarter of those were measured as diffusivities, which we multiplied by our own heat capacities. For 19 oxide and nitride films the median was 0.8 too, but that range was 0.5 to 1.6, and it predicted the changes between one laboratory's films no better than assuming none. In–Zn and In–Ga–Zn oxides read 0.45 to 0.75, and no oxide of Hf or Zr could be checked. Other temperatures are nearly unchecked, and the cold values can be much lower still, as Si₃N₄'s was at 100 K.", "numerical_tests": "In tests on three to fourteen oxide cells each, other k-points, a higher cutoff or HSE06 moved the value at 300 K by under 2%. Twice the atoms moved Al₂O₃'s by 2%, and SiO₂'s by −1 ± 8%. VASP's force constants, with our own sum, agreed within 3% in two cells.", "cautions": ["Some of these results are doubtful; see the notes after them."], "at_300_k_w_per_m_k": 0.904, "its_standard_error_over_the_cells": 0.03, "by_cell_at_300_k_w_per_m_k": {"1": 0.93, "2": 0.9, "3": 0.944, "4": 0.994, "5": 0.833, "6": 0.823}, "thermal_diffusivity_at_300_k_mm2_per_s": 0.392, "by_temperature_w_per_m_k": {"100 K": 0.436, "150 K": 0.614, "200 K": 0.742, "250 K": 0.835, "300 K": 0.904, "400 K": 0.994, "500 K": 1.05, "600 K": 1.08}, "notes_on_the_results": {"cautions": ["In cells 4, 5 and 6, some interpolated modes away from Γ are imaginary, and are left out."]}}, "minimum_thermal_conductivity": {"method": "Cahill and Pohl's formula, for comparison, with the speeds of sound from Voigt's averages of VASP's r²SCAN+rVV10 elastic constants. For those a learned potential proposed how the ions follow a strain.", "known_error": "For about 75 oxides and nitrides, the value at 300 K was a median 1.0 times the measured one, and 0.7 to 1.6 for eight in ten. Such cells' Young's moduli average about a fifth under the measured ones, so the speeds are probably a tenth low.", "longitudinal_and_transverse_speeds_km_per_s": [5.51, 2.94], "at_300_k_w_per_m_k": 1.0, "at_high_temperature_w_per_m_k": 1.2}, "thermodynamics": {"method": "Our harmonic sums over the same r²SCAN+rVV10 modes of our DFT code, at constant volume.", "known_error": "They weren't checked against measurements. They leave out anharmonicity, expansion, the glass transition and the configurational entropy.", "heat_capacity_j_per_g_k": {"100 K": 0.209, "150 K": 0.328, "200 K": 0.423, "250 K": 0.495, "300 K": 0.55, "400 K": 0.624, "500 K": 0.669, "600 K": 0.697}, "vibrational_entropy_at_300_k_j_per_k_and_mole_of_atoms": 17.5, "zero_point_energy_mev_per_atom": 78.0}, "vibrations": {"method": "Our sums over the same harmonic r²SCAN+rVV10 modes and Allen–Feldman diffusivities of our DFT code, with the cells pooled. A participation ratio is 1 where all atoms share a mode's energy equally.", "known_error": "They weren't checked against measurements. In four cells of various glasses, VASP's wavenumbers agreed within about 5 cm⁻¹ (root mean square). So small a cell describes the lowest band poorly, and overstates a localised mode's participation ratio.", "columns": ["per cent of the modes", "their mean diffusivity in mm²/s", "per cent of the conductivity at 300 K", "their mean participation ratio at Γ", "per cent of the infrared intensity at Γ, by the Born charges of every cell"], "by_wavenumber_per_cm": {"0 to 100": [6.3, 0.758, 17.0, 0.31, 0.6], "100 to 200": [15.9, 0.485, 26.5, 0.4, 3.8], "200 to 300": [17.2, 0.384, 21.1, 0.45, 10.8], "300 to 400": [15.3, 0.317, 13.9, 0.43, 15.7], "400 to 500": [12.3, 0.263, 8.0, 0.36, 15.7], "500 to 600": [9.7, 0.266, 5.4, 0.29, 18.8], "600 to 700": [7.4, 0.3, 3.8, 0.27, 12.0], "700 to 800": [5.0, 0.344, 2.3, 0.25, 6.9], "800 to 900": [4.2, 0.243, 1.1, 0.18, 5.5], "900 to 1000": [4.0, 0.175, 0.6, 0.11, 5.6], "1000 to 1100": [2.0, 0.195, 0.2, 0.06, 3.7], "1100 to 1200": [0.4, 0.049, 0.0, 0.03, 0.8], "1200 to 1300": [0.1, 0.019, 0.0, 0.02, 0.1]}}, "dielectric_response": {"method": "Perturbation theory in r²SCAN+rVV10 by our DFT code, on a shifted 2×2×2 mesh, with the ions' part from the harmonic modes at Γ. One soft mode can dominate that part in a cell, so these are medians over every cell.", "known_error": "These weren't themselves checked against measurements. In 356 oxide cells both constants were a median 2% above those of a method in VASP, whose static constant erred by about 25% against measured oxides. That one was 1.6 to 1.8 times too high for five of nine films with much La or Zr, and only 0.4 to 0.6 of the four highest measured constants, those of Nb₂O₅, SrTa₂O₆, LaLuO₃ and a bismuth borate.", "electronic_dielectric_constant": 4.43, "static_dielectric_constant": 19.8, "mean_born_charges_e": {"Nb": 5.99, "O": -2.41, "Si": 3.94, "Ti": 4.89, "Zr": 5.46}}, "run_times": ["r²SCAN+rVV10 relaxation, perturbation theory with a field and Allen–Feldman sums in our DFT code, 6 runs (97 to 104 atoms): 447 to 585 s each on 16 vCPUs (AMD EPYC)."]}